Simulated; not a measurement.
{"series": "Guests put into the same voids of amorphous Ru₅₀Ti₅₀, in which only the guest changes", "guest": "Ga", "host": "amorphous Ru₅₀Ti₅₀", "what": "One extra Ga atom, put in turn into each cell's roomiest void and the roomiest that lies 4.5 Å or more from that, and the lowest way that was found out of the place in which it comes to rest. That can be the site of a host atom, which it has pushed away. These are single hops, often uphill or with neighbours moving too, and not a path across the film.", "method": "Plane-wave PAW DFT in our DFT code, in neutral cells at the host's own lattice, with a Gaussian smearing of 0.1 eV and no vibrational terms. r²SCAN relaxed the atoms to about 0.025 eV/Å, and ran climbing-image elastic bands to 0.06, at the one k-point (¼, ¼, ¼) and without the program's default test that a top has only one unstable direction. Its energies are single points with a search for lower electronic states, on a shifted 2×2×2 mesh, with a smooth cutoff centred on 510 eV, and are extrapolated to no smearing. PBEsol and RPBE have the same structures, scaled to the host's volume in that functional, with no relaxation or search of their own, so a very low barrier can come out negative. They start from r²SCAN's state, or for a foreign guest from V to Ni afresh, with a moment on it.", "search": "The learned potential PET-MAD-S 1.6 let the guest fall, up to six times, to any lower state that it found within 2 Å or behind a barrier under 0.3 eV. It then pulled it in up to 16 directions until it rested in a well 2 Å or more away, and relaxed up to six of those paths. r²SCAN ran up to four of the lowest. From r²SCAN's start, another learned potential then made bands to up to 32 points around the guest, and r²SCAN ran up to three of the lowest. Where r²SCAN met a lower start, both searches proposed again from there, for up to six rounds in all. r²SCAN's lowest band from the last start that moves the guest 1.8 Å or more is given, with any that ends in a well preferred.", "definitions": "The solution energy is the cell's with the guest, less the host's and that of an atom of the guest's element. Where the host relaxed to a lower state once the guest was taken out, that state is the reference (host_settled_by_eV). The barrier is the path's top over its start, and the top over the element is the sum of those two. Any settling of the glass along the path counts in its top and end. An element's reference is its crystal, relaxed in each functional: orthorhombic (α) Ga. A rate is (kT/h) exp(−barrier/kT), with that prefactor assumed, for a guest that is already at the start. It ignores the hop back, and so is no rate of diffusion. Neighbours lie within 0.45 Å of the sum of the two covalent radii. Charges and volumes are Bader's, and are null where the program warned of unstable basins at or beside the guest, and for Be, whose charges proved erratic. Moments are Hirshfeld's, and in a host that is otherwise no magnet a small one on the cell alone may be an artefact. atoms_near lists those within 3.6 Å of the guest, by their x, y and z from it in Å. band is at the one k-point, and gives each image's distance of the guest from its start in Å, and its energy in eV. Of the other bands, an unfinished one was usually stopped as too high, so its top is no saddle, and one to no well ends under 0.05 eV below its top. band's_warnings are the program's own codes. estimated_change_at_a_relaxed_volume_eV comes from the pressures and the bulk modulus, and isn't included in any value.", "lab_check": "This missed its check. In 16 scored cases in glasses of metals alone, the main method's mean barrier was on average 48% from the measured activation energy of diffusion (Hahn et al., 1987; Dörner and Mehrer, 1991; Sharma et al., 1994; Faupel et al., 2003; Rigoni et al., 2024), and too low in all, where our mark was 20%. So these single hops' barriers and rates shouldn't be taken for those of long-range diffusion. Changes between guests in one glass were off by a mean of 0.18 eV, or 65% of their measured size, and 8 of the 8 over 0.3 eV had the right sign. Ag's mean barrier in CuZr was 32% over a doubtful measurement that we had set aside beforehand. No solution energy was checked.", "known_errors": "Sites differ, so in nitrides and carbides a case's mean solution energy has a standard error of about 0.24 eV (34% of its typical size), and its mean barrier one of 0.23 eV (18%). In other hosts those are 0.16 eV (26%) and 0.18 eV (16%). A missed path leaves a barrier too high, and a missed site leaves a solution energy too high and usually its barrier too low. A settling of the glass that no run exposed counts as binding, and leaves a solution energy too low. The later rounds of the search lowered the first round's top by over 0.1 eV in 161 of 791 voids. In 5% of hops the motion across the top is chiefly the host's, so the barrier of the guest's own step may differ. In 15 cases, a search twice as hard from another seed moved 90 solution energies by a mean of 0.24 eV (31% of their mean size): 22 down and 14 up by over 0.1 eV, and at worst by 2.0. It moved 88 barriers by a mean of 0.29 eV (22% of their mean size): 22 down and 24 up by over 0.1 eV, and at worst by 2.5. It moved those 15 cases' mean barriers by a mean of 0.16 eV (12% of their mean size). Going from the one k-point to the mesh moved 1309 barriers of voids and vacancies by a mean of 0.05 eV (5% of their mean size), and a 3×3×3 mesh then moved 16 voids' barriers by a mean of 0.02 eV (1% of their mean size). VASP's r²SCAN, on the same structures, differed from 23 barriers by a mean of 0.005 eV (0.5% of their mean size). The test of a top's order left 13 voids' barriers unchanged, 12 of them in metallic glasses. Three more, in trial cells of nitrides, gave no comparison, as the repeat found a lower start. No larger cell was tried.", "the_host": {"cells": "3 periodic cells with no surface, chosen from four or five for a low energy and no strong Bragg peak, though so small a cell can be partly ordered or demixed. Learned potentials quenched them from the melt (NEP89, under 1 GPa, at about 100 K/ps; PET-MAD-S 1.6 at about 100 and 2000 K/ps). The learned PET-MAD-S 1.6 annealed each briefly and kept whichever of 510 or more local disturbances, swaps of unlike atoms among them, lowered it, and r²SCAN relaxed it to about zero stress. Such a glass can still settle further, and a deposited film can be more porous, less pure or crystalline.", "atoms_in_a_cell": {"Ru": 50, "Ti": 50}, "in_r²SCAN_without_spin": {"density_g_cm3": 8.17, "one_cell's_rough_bulk_modulus_GPa": 200, "states_at_the_Fermi_level_per_eV_and_atom": 0.7, "mean_Bader_charges_e": {"Ru": -1.29, "Ti": 1.29}}}, "over_the_voids": {"solution_energy_eV": {"count": 5, "mean": {"r²SCAN": -0.5, "PBEsol": -0.63, "RPBE": -0.43}, "r²SCAN's_range": [-1.58, 0.3], "r²SCAN's_standard_error": 0.31, "methods'_agreement_beyond_0.05_eV": {"on_each_member's_sign": {"agree": 5, "disagree": 0}, "on_each_pair's_order": {"agree": 9, "disagree": 0, "too_close_to_tell": 1}}}, "barrier_eV": {"count": 5, "mean": {"r²SCAN": 1.2, "PBEsol": 1.29, "RPBE": 1.12}, "r²SCAN's_range": [0.8, 2.0], "r²SCAN's_standard_error": 0.24, "methods'_agreement_beyond_0.05_eV": {"on_each_member's_sign": {"agree": 5, "disagree": 0}, "on_each_pair's_order": {"agree": 8, "disagree": 0, "too_close_to_tell": 2}}}, "top_over_the_element_eV": {"count": 5, "mean": {"r²SCAN": 0.71, "PBEsol": 0.66, "RPBE": 0.7}, "r²SCAN's_range": [0.31], "r²SCAN's_standard_error": 0.17, "methods'_agreement_beyond_0.05_eV": {"on_each_member's_sign": {"agree": 5, "disagree": 0}, "on_each_pair's_order": {"agree": 9, "disagree": 0, "too_close_to_tell": 1}}}}, "voids": [{"cell": 1, "solution_energy_eV": {"r²SCAN": -0.37, "PBEsol": -0.63, "RPBE": -0.38}, "barrier_eV": {"PBEsol": 1.71, "RPBE": 1.44}, "top_over_the_element_eV": {"PBEsol": 1.07, "RPBE": 1.07}, "end_over_start_eV": {"PBEsol": -0.26, "RPBE": -0.23}, "log10_of_the_hop's_rate_per_s": {"100 °C": {"r²SCAN": -7.4, "PBEsol": -10.2, "RPBE": -6.6, "spread": 3.6}, "400 °C": {"r²SCAN": 1.9, "PBEsol": 0.4, "RPBE": 2.3, "spread": 1.9}}, "in_r²SCAN": {"start's_distance_from_the_void_Å": 0.3, "at_the_start": {"neighbours": {"Ru": {"count": 6, "shortest_Å": 2.51, "mean_Å": 2.62}, "Ti": {"count": 6, "shortest_Å": 2.6, "mean_Å": 2.84}}, "charge_e": -0.12, "volume_Å³": 13.4, "moment_μB": 0.0, "atoms_near": "Ru -1.76 -0.93 -1.54; Ru 2.41 -0.86 -0.11; Ru -1.18 0.81 2.15; Ti 1.41 0.47 2.14; Ti 0.98 -0.71 -2.33; Ru 0.20 -2.58 -0.56; Ti -1.27 2.02 -1.16; Ru 0.75 2.44 0.75; Ti -1.73 -1.60 1.31; Ru 1.36 1.69 -1.74; Ti -3.18 0.56 0.18; Ti 1.11 -2.37 1.93"}, "host_atoms_displaced_over_1_Å_at_the_start": {"Ru": 1}, "rise_in_the_cell's_pressure_on_insertion_GPa": 1.45, "estimated_change_at_a_relaxed_volume_eV": {"solution_energy": -0.05, "barrier": -0.08}, "at_the_top": {"neighbours": {"Ru": {"count": 4, "shortest_Å": 2.44, "mean_Å": 2.67}, "Ti": {"count": 6, "shortest_Å": 2.63, "mean_Å": 2.89}}, "charge_e": -0.14, "volume_Å³": 15.6, "moment_μB": 0.0, "atoms_near": "Ru -2.30 0.42 0.69; Ru 1.61 -1.22 -1.52; Ru 2.38 -0.12 1.05; Ti 0.37 -2.52 0.66; Ti -0.22 2.49 -0.90; Ti 1.54 2.00 1.40; Ti 2.40 1.19 -1.25; Ti -2.46 -1.82 -0.21; Ru -0.73 2.52 1.71; Ti -1.99 0.79 -2.29; Ru 0.37 1.14 -3.01; Ru -1.41 -1.93 2.38; Ti -1.19 0.44 3.17; Ru -0.65 -2.89 -1.81; Ti 1.34 -1.09 3.07"}, "moving_most_across_the_top": "the guest", "at_the_end": {"neighbours": {"Ru": {"count": 6, "shortest_Å": 2.4, "mean_Å": 2.64}, "Ti": {"count": 4, "shortest_Å": 2.64, "mean_Å": 2.68}}, "charge_e": -0.21, "volume_Å³": 14.3, "moment_μB": 0.0, "cell's_moment_μB": 0.5}, "jump_Å": 2.6, "neighbours_left_behind": 7, "other_atoms_that_moved_over_1_Å": ["Ti 2.6"], "band": [[0.0, 0.0], [0.2, 0.59], [0.2, 1.23], [0.1, 0.51], [0.6, 1.16], [1.8, 1.6], [2.5, 1.28], [2.6, 1.15], [2.7, 1.38], [2.7, 0.79], [2.6, -0.29]], "other_bands'_tops_eV": ["1.62", "1.62", "2.06 (unfinished)", "2.06 (unfinished)", "2.41 (unfinished)", "2.41 (unfinished)"], "moved_with_spin": false, "rise_in_the_cell's_pressure_from_start_to_top_GPa": 0.93}}, {"cell": 1, "took_the_site_of_a_host_atom": "Ti", "solution_energy_eV": {"r²SCAN": 0.3, "PBEsol": 0.31, "RPBE": 0.36}, "barrier_eV": {"r²SCAN": 0.8, "PBEsol": 0.72, "RPBE": 0.65}, "top_over_the_element_eV": {"r²SCAN": 1.1, "PBEsol": 1.03, "RPBE": 1.02}, "end_over_start_eV": {"r²SCAN": -0.92, "PBEsol": -1.15, "RPBE": -0.91}, "log10_of_the_hop's_rate_per_s": {"100 °C": {"r²SCAN": 2.1, "PBEsol": 3.1, "RPBE": 4.1, "spread": 2.0}, "400 °C": {"r²SCAN": 7.2, "PBEsol": 7.7, "RPBE": 8.3, "spread": 1.1}}, "in_r²SCAN": {"start's_distance_from_the_void_Å": 2.3, "at_the_start": {"neighbours": {"Ru": {"count": 6, "shortest_Å": 2.53, "mean_Å": 2.69}, "Ti": {"count": 6, "shortest_Å": 2.83, "mean_Å": 2.96}}, "charge_e": -0.06, "volume_Å³": 14.9, "moment_μB": 0.0, "atoms_near": "Ru 1.71 1.58 1.00; Ru -2.09 -0.19 -1.60; Ru -0.40 0.20 2.65; Ru 0.32 -2.43 1.18; Ru 0.03 2.63 -0.94; Ru 2.46 -1.15 -0.71; Ti -1.24 -2.46 -0.68; Ti -2.74 0.58 0.66; Ti 2.16 1.14 -1.53; Ti 0.78 -1.46 -2.42; Ti 2.09 -0.68 2.04; Ti -1.06 2.63 1.55; Ti -1.99 -1.77 2.01; Ti -0.47 1.11 -3.12"}, "host_atoms_displaced_over_1_Å_at_the_start": {"Ru": 1, "Ti": 1}, "rise_in_the_cell's_pressure_on_insertion_GPa": 2.24, "estimated_change_at_a_relaxed_volume_eV": {"solution_energy": -0.12, "barrier": -0.08}, "at_the_top": {"neighbours": {"Ru": {"count": 4, "shortest_Å": 2.4, "mean_Å": 2.51}, "Ti": {"count": 6, "shortest_Å": 2.48, "mean_Å": 2.82}}, "charge_e": -0.43, "volume_Å³": 15.4, "moment_μB": 0.0, "atoms_near": "Ru 0.60 2.12 -0.95; Ti 1.10 -2.21 -0.20; Ru 2.18 0.78 0.94; Ru -1.29 -1.43 -1.60; Ti -0.79 1.95 1.52; Ti -2.53 -0.39 0.44; Ru 0.11 -0.74 2.54; Ti 2.58 0.21 -1.44; Ti 0.01 0.26 -3.01; Ti -2.34 1.45 -1.74; Ti -1.36 -2.68 1.78"}, "moving_most_across_the_top": "Ti, 2.5 Å from the guest", "at_the_end": {"neighbours": {"Ru": {"count": 6, "shortest_Å": 2.63, "mean_Å": 2.78}, "Ti": {"count": 5, "shortest_Å": 2.58, "mean_Å": 2.83}}, "charge_e": -0.22, "volume_Å³": 15.5, "moment_μB": 0.0}, "jump_Å": 3.0, "neighbours_left_behind": 7, "other_atoms_that_moved_over_1_Å": ["Ru 2.5", "Ti 2.4", "Ti 2.3", "Ti 2.3", "Ru 2.2", "Ti 2.1", "Ru 1.9", "Ti 1.9"], "band": [[0.0, 0.0], [0.7, 0.41], [1.0, 0.76], [1.2, 0.35], [1.8, 0.04], [2.2, -0.3], [3.0, -0.81]], "other_bands'_tops_eV": ["1.09", "0.93 (unfinished)", "1.01 (unfinished)", "1.09 (unfinished)", "1.52 (unfinished)", "1.82 (unfinished)"], "moved_with_spin": false, "rise_in_the_cell's_pressure_from_start_to_top_GPa": 0.68}}, {"cell": 2, "solution_energy_eV": {"r²SCAN": -1.58, "PBEsol": -1.81, "RPBE": -1.52}, "barrier_eV": {"r²SCAN": 2.0, "PBEsol": 2.19, "RPBE": 1.94}, "top_over_the_element_eV": {"r²SCAN": 0.42, "PBEsol": 0.39, "RPBE": 0.42}, "end_over_start_eV": {"r²SCAN": 1.14, "PBEsol": 1.2, "RPBE": 1.14}, "log10_of_the_hop's_rate_per_s": {"100 °C": {"r²SCAN": -14.1, "PBEsol": -16.8, "RPBE": -13.3, "spread": 3.5}, "400 °C": {"r²SCAN": -1.8, "PBEsol": -3.3, "RPBE": -1.4, "spread": 1.9}}, "in_r²SCAN": {"start's_distance_from_the_void_Å": 1.2, "at_the_start": {"neighbours": {"Ru": {"count": 6, "shortest_Å": 2.47, "mean_Å": 2.66}, "Ti": {"count": 5, "shortest_Å": 2.61, "mean_Å": 2.86}}, "charge_e": -0.35, "volume_Å³": 16.1, "moment_μB": 0.0, "atoms_near": "Ru -1.79 1.48 0.84; Ru 1.56 -0.01 -2.02; Ti 0.54 -2.37 -0.95; Ti -1.14 -0.68 2.26; Ru 2.30 1.26 0.04; Ru -0.34 2.03 -1.66; Ru 0.90 1.12 2.44; Ru -0.96 -0.89 -2.53; Ti -2.64 -1.36 -0.05; Ti 0.39 2.87 0.71; Ti 1.56 -1.74 2.06; Ti -2.70 1.10 -1.95"}, "host_atoms_displaced_over_1_Å_at_the_start": {"Ru": 1}, "rise_in_the_cell's_pressure_on_insertion_GPa": 1.39, "estimated_change_at_a_relaxed_volume_eV": {"solution_energy": -0.05, "barrier": -0.08}, "at_the_top": {"neighbours": {"Ru": {"count": 3, "shortest_Å": 2.43, "mean_Å": 2.58}, "Ti": {"count": 4, "shortest_Å": 2.53, "mean_Å": 2.64}}, "charge_e": -0.36, "volume_Å³": 17.7, "moment_μB": 0.0, "atoms_near": "Ru 0.52 0.05 -2.37; Ti -2.43 0.20 0.66; Ti 2.01 -1.47 -0.52; Ru -0.30 2.28 1.18; Ti 0.37 0.29 2.58; Ru -2.11 -0.67 -1.57; Ti -1.35 1.96 -1.62; Ru 2.84 0.98 -1.26; Ru 0.90 2.92 -1.32; Ti -0.47 -2.40 -2.32; Ti -1.60 -3.07 0.28; Ru -1.77 -1.88 2.50"}, "moving_most_across_the_top": "the guest", "at_the_end": {"neighbours": {"Ru": {"count": 6, "shortest_Å": 2.64, "mean_Å": 2.81}, "Ti": {"count": 6, "shortest_Å": 2.56, "mean_Å": 2.74}}, "charge_e": -0.45, "volume_Å³": 16.2, "moment_μB": 0.0}, "jump_Å": 3.04, "neighbours_left_behind": 6, "other_atoms_that_moved_over_1_Å": ["Ti 1.6", "Ru 1.2"], "band": [[0.0, 0.0], [0.0, 0.15], [0.1, 0.3], [0.7, 1.18], [1.1, 1.6], [1.8, 1.97], [2.4, 1.65], [2.7, 1.31], [3.0, 1.33], [3.1, 1.18], [3.0, 1.1]], "other_bands'_tops_eV": ["1.98", "2.33 (unfinished)", "2.33 (unfinished)", "2.34 (unfinished)", "2.62 (unfinished)"], "moved_with_spin": false, "rise_in_the_cell's_pressure_from_start_to_top_GPa": 0.91}}, {"cell": 2, "no_barrier": "The cell has largely crystallised around this guest, so this place gives no value."}, {"cell": 3, "solution_energy_eV": {"r²SCAN": -0.57, "PBEsol": -0.61, "RPBE": -0.4}, "barrier_eV": {"r²SCAN": 0.88, "PBEsol": 0.93, "RPBE": 0.77}, "top_over_the_element_eV": {"r²SCAN": 0.31, "PBEsol": 0.32, "RPBE": 0.37}, "end_over_start_eV": {"r²SCAN": -0.3, "PBEsol": -0.11, "RPBE": -0.29}, "log10_of_the_hop's_rate_per_s": {"100 °C": {"r²SCAN": 1.0, "PBEsol": 0.3, "RPBE": 2.5, "spread": 2.2}, "400 °C": {"r²SCAN": 6.6, "PBEsol": 6.2, "RPBE": 7.4, "spread": 1.2}}, "host_settled_by_eV": {"r²SCAN": 0.29}, "in_r²SCAN": {"start's_distance_from_the_void_Å": 0.4, "at_the_start": {"neighbours": {"Ru": {"count": 5, "shortest_Å": 2.45, "mean_Å": 2.62}, "Ti": {"count": 5, "shortest_Å": 2.5, "mean_Å": 2.56}}, "charge_e": -0.52, "volume_Å³": 14.4, "moment_μB": 0.0, "atoms_near": "Ru -1.10 -2.14 -0.47; Ti -0.83 2.31 0.44; Ti 0.54 -0.37 -2.44; Ti 2.20 1.25 0.09; Ru 2.08 -1.44 -0.49; Ti 0.33 -1.64 1.97; Ti -2.36 -0.50 1.07; Ru 0.43 0.98 2.42; Ru -1.90 0.61 -1.76; Ru 0.67 1.99 -1.81"}, "host_atoms_displaced_over_1_Å_at_the_start": {"Ti": 1}, "rise_in_the_cell's_pressure_on_insertion_GPa": 1.57, "estimated_change_at_a_relaxed_volume_eV": {"solution_energy": -0.05, "barrier": -0.03}, "at_the_top": {"neighbours": {"Ru": {"count": 5, "shortest_Å": 2.43, "mean_Å": 2.67}, "Ti": {"count": 5, "shortest_Å": 2.56, "mean_Å": 2.72}}, "charge_e": -0.25, "volume_Å³": 15.2, "moment_μB": 0.0, "atoms_near": "Ru -1.64 1.02 -1.48; Ti 2.19 -0.78 -1.08; Ru 0.46 -2.36 0.98; Ti -0.86 -0.64 2.37; Ru 1.84 1.71 -0.81; Ti 0.62 2.06 1.55; Ti -0.97 -2.10 -1.62; Ru -1.95 1.43 1.46; Ru 0.52 -0.06 -2.82; Ti -2.83 -0.72 0.37; Ru -0.75 3.32 -0.36"}, "moving_most_across_the_top": "Ru, 2.4 Å from the guest", "at_the_end": {"neighbours": {"Ru": {"count": 5, "shortest_Å": 2.57, "mean_Å": 2.66}, "Ti": {"count": 7, "shortest_Å": 2.76, "mean_Å": 2.91}}, "charge_e": -0.2, "volume_Å³": 15.8, "moment_μB": 0.0}, "jump_Å": 2.83, "neighbours_left_behind": 5, "other_atoms_that_moved_over_1_Å": ["Ru 2.6", "Ti 2.0", "Ru 1.4"], "band": [[0.0, 0.0], [0.1, 0.26], [0.1, 0.46], [0.3, 0.82], [1.0, 0.84], [1.5, 0.76], [1.7, 0.89], [1.9, 0.54], [2.3, 0.04], [2.7, -0.17], [2.8, -0.33]], "other_bands'_tops_eV": ["0.93", "2.07", "0.50 (to no well)", "1.20 (unfinished)"], "moved_with_spin": false, "rise_in_the_cell's_pressure_from_start_to_top_GPa": 0.45}}, {"cell": 3, "took_the_site_of_a_host_atom": "Ti", "solution_energy_eV": {"r²SCAN": -0.27, "PBEsol": -0.4, "RPBE": -0.2}, "barrier_eV": {"r²SCAN": 0.83, "PBEsol": 0.9, "RPBE": 0.81}, "top_over_the_element_eV": {"r²SCAN": 0.56, "PBEsol": 0.5, "RPBE": 0.61}, "end_over_start_eV": {"r²SCAN": 0.48, "PBEsol": 0.58, "RPBE": 0.5}, "log10_of_the_hop's_rate_per_s": {"100 °C": {"r²SCAN": 1.6, "PBEsol": 0.7, "RPBE": 1.9, "spread": 1.2}, "400 °C": {"r²SCAN": 6.9, "PBEsol": 6.4, "RPBE": 7.1, "spread": 0.7}}, "host_settled_by_eV": {"r²SCAN": 0.29}, "in_r²SCAN": {"start's_distance_from_the_void_Å": 1.3, "at_the_start": {"neighbours": {"Ru": {"count": 5, "shortest_Å": 2.58, "mean_Å": 2.66}, "Ti": {"count": 6, "shortest_Å": 2.59, "mean_Å": 2.75}}, "charge_e": -0.31, "volume_Å³": 15.0, "moment_μB": 0.0, "atoms_near": "Ru -0.16 2.57 0.01; Ti 2.24 -0.19 -1.27; Ru -2.38 0.81 0.66; Ru 1.00 -2.38 -0.59; Ti -0.08 1.29 2.36; Ti -2.20 -1.57 -0.13; Ru 0.42 1.30 -2.38; Ti -1.86 1.15 -1.67; Ru 2.38 -0.43 1.31; Ti 0.34 -2.02 1.90; Ti -0.17 -1.31 -2.66; Ru -1.70 -1.19 2.56; Ru 2.43 2.44 -1.04"}, "host_atoms_displaced_over_1_Å_at_the_start": {"Ru": 1, "Ti": 1}, "rise_in_the_cell's_pressure_on_insertion_GPa": 1.51, "estimated_change_at_a_relaxed_volume_eV": {"solution_energy": -0.04, "barrier": -0.02}, "at_the_top": {"neighbours": {"Ru": {"count": 4, "shortest_Å": 2.59, "mean_Å": 2.68}, "Ti": {"count": 5, "shortest_Å": 2.55, "mean_Å": 2.72}}, "charge_e": -0.32, "volume_Å³": 16.0, "moment_μB": 0.0, "atoms_near": "Ti 0.87 -1.42 -1.93; Ti -1.94 -0.90 1.40; Ti 2.28 1.07 0.56; Ru -1.94 -0.84 -1.49; Ru -1.44 1.51 1.61; Ru 2.12 -1.54 0.37; Ti -0.80 2.51 -0.52; Ru 1.36 1.97 -1.55; Ti 1.19 -1.07 2.79; Ru -0.52 -2.89 1.34; Ti -1.08 -3.08 -0.88; Ru -0.44 0.90 -3.26"}, "moving_most_across_the_top": "the guest", "at_the_end": {"neighbours": {"Ru": {"count": 4, "shortest_Å": 2.46, "mean_Å": 2.55}, "Ti": {"count": 5, "shortest_Å": 2.52, "mean_Å": 2.64}}, "charge_e": -0.48, "volume_Å³": 15.7, "moment_μB": 0.0}, "jump_Å": 2.4, "neighbours_left_behind": 5, "other_atoms_that_moved_over_1_Å": ["Ti 1.7", "Ti 1.1"], "band": [[0.0, 0.0], [0.7, 0.52], [1.3, 0.62], [1.5, 0.59], [1.6, 0.87], [2.0, 0.58], [2.4, 0.45]], "other_bands'_tops_eV": ["0.87", "0.87", "0.87", "1.56", "1.44 (unfinished)"], "moved_with_spin": false, "rise_in_the_cell's_pressure_from_start_to_top_GPa": 0.28}}], "run_times": ["a search for paths on the learned potential PET-MAD-S 1.6 (101 atoms): 3,314 s on 16 vCPUs (AMD EPYC).", "r²SCAN relaxations and elastic bands in our DFT code, for a guest in a void, 20 runs (101 atoms): 41 to 143 s each on one H100.", "searches for saddles and their ends with a learned potential, and not DFT, 10 runs (101 atoms): 72 to 237 s each on one shared H100.", "a search for paths on the learned potential PET-MAD-S 1.6, 4 runs (101 atoms): 1,369 to 2,737 s each on 4 vCPUs (AMD EPYC, Intel Xeon).", "searches for lower electronic states, and single points in r²SCAN, PBEsol and RPBE, in our DFT code, 10 runs (100 to 101 atoms): 37 to 177 s each on one H100.", "r²SCAN relaxation of an element's crystal in our DFT code (4 atoms): 23 s on 8 vCPUs (AMD EPYC).", "PBEsol relaxation of an element's crystal in our DFT code (4 atoms): 18 s on 8 vCPUs (AMD EPYC).", "RPBE relaxation of an element's crystal in our DFT code (4 atoms): 18 s on 8 vCPUs (AMD EPYC).", "searches for lower electronic states, and single points in r²SCAN, PBEsol and RPBE, in our DFT code, 2 runs (100 atoms): 41 to 43 s each on one H200."]}